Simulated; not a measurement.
{"formula": "Co2MnGe", "space_group": "Fm-3m", "property": "pair of antisites", "of": {"defect": "Co and Mn on each other's sites", "charge": 0}, "method": {"name": "r²SCAN supercell, relaxed in a fixed cell", "program": "dft", "known_error": "It wasn't checked against measurement; in seven tests a larger cell changed it by up to 0.34 eV, and may change it by more where the two atoms aren't neighbours or leave their sites."}, "notes": ["Two nearby atoms of unlike elements, from among Co, Ge and Mn, were exchanged in a ferromagnetic supercell of 64 atoms that repeats every 9.8 Å, and all atoms were relaxed in the fixed cell.", "The remaining notes are on the crystal's structure and ground state.", "r²SCAN can give a metal moments that are too large, or that the real one lacks, and can choose the wrong order."], "values": {"energy_to_exchange_two_nearby_atoms_eV": 1.04}, "structure": {"cell": {"a": 5.685}, "sites": [["Co", "8c", 0.25, 0.25, 0.25], ["Mn", "4a", 0, 0, 0], ["Ge", "4b", 0.5, 0.5, 0.5]], "relaxed_in": "r²SCAN", "starting_structure": "a calculated one from the Materials Project"}, "ground_state": {"method": "r²SCAN", "program": "dft", "energy_above_hull_meV_per_atom": 0, "magnetic_order": "ferromagnetic"}, "notes_on_the_results": {"notes": ["The cheapest pair is Co–Mn (2.46 Å), whose exchange takes 1.04 eV.", "The mean distance to the atoms that were nearest to each site goes from 2.46 to 2.53 Å with Mn on Co's site (3 Mn, 1 Co and 4 Ge) and from 2.46 to 2.41 Å with Co on Mn's site (1 Mn and 7 Co, which end at 2.33 to 2.54 Å).", "The exchanged atoms' moments: Mn −3.0 μB, against +3.2 on its own site; Co +2.2 μB, against +1.0 on its own site. Each is counted in a sphere whose size follows the atom's shortest bond, so part of a change can come from that. It changes the crystal's net moment by −0.41 μB.", "A learned potential (PET-OMat) gave DFT its first guesses, and found no other low minimum by pushing the atoms around this pair, leaving aside any in which it goes back. Also relaxed: Ge–Mn (2.84 Å), 0.32 eV higher. A further pair was relaxed only with that potential, which puts Co–Ge (2.46 Å) higher, though it can misrank them."]}, "run_times": {"this_property": ["The learned potential PET-OMat, relaxations of a supercell with an antisite pair (64 atoms, 3 defect positions): 25 s on 16 vCPUs (AMD EPYC).", "r²SCAN relaxation in a fixed cell, 4 runs (64 atoms, 3×3×3 k-mesh, spin-polarised): from 92 s (4 steps) to 2.3 min (5 steps) on 16 vCPUs (AMD EPYC), summing to 7.5 min.", "r²SCAN single point, 5 runs (64 atoms, spin-polarised): from 62 s (3×3×3 k-mesh) to 5.7 min (6×6×6 k-mesh) on 16 vCPUs (AMD EPYC), summing to 14 min.", "r²SCAN single point, 2 runs (4 atoms, spin-polarised): 6 s (432 k-points) and 8 s (3,456 k-points) on 4 vCPUs (AMD EPYC).", "Together these used 5.9 vCPU-hours.", "Its runs, timed or not, include those on the perfect crystal."]}}